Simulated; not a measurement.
{"formula": "Ag6SiO4(SeO4)", "space_group": "I4_1/amd", "property": "point defect", "of": {"defect": "Sr on Ag's site", "site": ["Ag", "8e", 0, 0.25, 0.111]}, "method": {"name": "r²SCAN supercell at one k-point, searched from several starting structures in PBEsol, corrected for its size, and set against HSE06's band edges", "program": "VASP 6.6.1, with our DFT code for the band edges and the permittivity, and pydefect 0.10.1 for the correction", "known_error": "Twenty donors' levels were 0.15 eV from measured ones on average, but the seven deeper than 0.1 eV were 0.4 off and the worst 1.4; formation energies were 0.5 eV off for Schottky and Frenkel pairs, nearly all in halides, and a like calculation of neutral oxygen vacancies was 0.8 eV off; those tests had no host whose gap r²SCAN closes."}, "notes": ["Charges from +1 to −1 were calculated, in a supercell of 64 atoms whose images lie 9.9 Å apart. There, at one mean-value k-point, away from Γ, VASP relaxed eleven defect structures with PBEsol, and then, with r²SCAN, the best at each charge that the defect held. A relaxation stops, often at its first step in the second functional, once it is predicted to gain under 4 meV more in the first or 8 meV in the second, and that gain is counted. One that runs out of steps may have up to 50 meV left. The size correction (after Kumagai and Oba) uses a static permittivity of 8.2 to 9.0 by axis, from our DFT code's perturbation theory with r²SCAN. That functional gives this crystal next to no gap, so the permittivity is a rough one, from a coarse k-mesh that avoids the points of high symmetry. Of two sites it is on the one that is lowest at a charge of +1, by 0.42 eV in PBEsol. Its other charges were started only there, and on another site its levels may differ.", "The remaining notes are on the crystal's structure and ground state.", "r²SCAN puts Cu's and Ag's filled d levels too high, so such a compound's gap is typically 0.8 to 1.5 eV too narrow, and can close."], "caution": "Some of these results are doubtful; see the notes after them.", "structure": {"origin_choice": 2, "cell": {"a": 7.024, "c": 18.122}, "sites": [["Ag", "8e", 0, 0.25, 0.111], ["Ag", "16f", 0.2022, 0, 0], ["Si", "4a", 0, 0.75, 0.125], ["Se", "4b", 0, 0.25, 0.375], ["O", "16h", 0, 0.057, 0.4268], ["O", "16h", 0, 0.0577, 0.8231]], "relaxed_in": "r²SCAN", "starting_structure": "a guess, made by putting other elements into another crystal's structure, and relaxing or resizing it with learned potentials"}, "values": {"host_band_gap_eV": 0.81, "stable_charges": [1, 0], "transition_levels": [{"charges": "+1/0", "above_valence_band_eV": 0.65, "below_conduction_band_eV": 0.16, "kind": "shallow donor"}], "formation_energy_with_fermi_level_at_valence_band_top_eV": {"+1": 1.29, "0": 1.95}, "formation_energy_with_fermi_level_in_mid_gap_eV": 1.7, "growth_for_these_energies": {"chemical_potentials_from_elements_at_0_K_eV": {"Sr": -7.33, "Ag": -0.01}, "in_equilibrium_with": ["solid Ag₃O from the Materials Project", "solid SiO₂ from the Materials Project", "solid Ag₂SeO₃ from the Materials Project", "solid SrSeO₄ from the Materials Project"]}}, "ground_state": {"method": "r²SCAN", "program": "our DFT code", "energy_above_hull_meV_per_atom": 0, "magnetic_order": "none"}, "notes_on_the_results": {"notes": ["Aligned by the mean electrostatic potential, HSE06's valence-band top lies 0.68 eV below r²SCAN's, and its conduction-band bottom 0.12 eV above r²SCAN's, whose gap is 0.01 eV with the supercell's settings. Since its bands meet or nearly do, r²SCAN's edges needn't be the same states as HSE06's, so whatever rests on them is rough. Unless it is said below, a deep level stays put while those edges move, so its depth changes by that edge's shift.", "The level (+1/0) is shallow: no deeper state of its electron was found by a search that began in PBEsol, and a hydrogen-like model with a calculated band mass of 0.88 free-electron masses binds it by roughly 0.16 eV.", "At a charge of +1, it has 4 O at 2.44 to 2.46 Å, where Ag had 4 O at 2.47 Å.", "By these energies the crystal can't form from O₂ at 1000 K and 1 bar (−1.10 eV for O), so the growth that needs the least of that gas is taken, whether or not it is the best.", "At a charge of −1 the extra electrons spread widely from each of the search's usual starting structures that settled in PBEsol, whose conduction band lies too low. So four distorted starting structures were relaxed again at a k-point where that band lies 0.59 eV higher. None gave a settled structure with those electrons localised in the gap. A DX centre isn't ruled out.", "With so narrow a gap in r²SCAN the bands are far from parabolic, so the band mass is rough, and so is a shallow level's depth. Only the nearest neighbours are listed, so longer bonds may be left out."]}, "run_times": {"this_property": ["Our DFT code, r²SCAN single point (32 atoms, 32 k-points): 19 s on 4 vCPUs (AMD EPYC).", "Our DFT code, HSE06 single point, 2 runs (32 atoms, 32 k-points): 2.8 to 3.0 min each on 16 vCPUs (AMD EPYC).", "Our DFT code, HSE06 single point with band energies (32 atoms, 32 k-points, bands at 3 k-points): 2.7 min on 32 vCPUs (AMD EPYC).", "Our DFT code, r²SCAN single point with band energies (32 atoms, 75 k-points, bands at 4 k-points): 11 s on 16 vCPUs (AMD EPYC).", "Our DFT code, r²SCAN DFPT permittivity and Born charges with their ground state (32 atoms, 3×3×3 k-mesh): 12 min on 16 vCPUs (AMD EPYC).", "Our DFT code, r²SCAN DFPT Γ-point phonons with their ground state (32 atoms, 3×3×3 k-mesh): 43 min on 16 vCPUs (AMD EPYC).", "pydefect, finite-size charge corrections, 10 runs: 2 to 3 s each on 4 vCPUs (AMD EPYC), summing to 22 s.", "Its runs, timed or not, include those on the perfect crystal, and any on an element, but not those behind its hull of competing phases."]}}